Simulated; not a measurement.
{"formula": "Li2CrO4·2H2O", "space_group": "P2_12_12_1", "property": "elastic stiffness", "method": {"name": "r²SCAN, from the stresses under strains of about 1% with the atoms relaxed, at 0 K", "program": "dft", "known_error": "In our tests of r²SCAN on semiconductors and insulators without moments, the bulk modulus was typically 6% from the measured one (167 crystals), and the shear modulus 4%, mostly too high (57)."}, "notes": ["The constants are the independent ones, in Voigt's notation, with x along a and y in the plane of a and b.", "The first three moduli are a polycrystal's, as Hill's means of Reuss's and Voigt's bounds, and they give the sound speeds and the Debye temperature. The hydrostatic bulk modulus is a single crystal's, in the limit of zero pressure. The minimum conductivity is Cahill's estimate of what vibrations alone would carry in the same solid fully disordered, at high temperature, and isn't the crystal's.", "An elastically stable crystal can still have unstable vibrations.", "The remaining notes are on the crystal's structure and ground state.", "In a chromate or an alkali metal's vanadate, the gap in r²SCAN can be too wide, as four were by 15 to 23% in our tests."], "values": {"bulk_modulus_GPa": 38.5, "shear_modulus_GPa": 18.2, "young_modulus_GPa": 47.1, "poisson_ratio": 0.3, "elastically_stable": true, "elastic_constants_GPa": {"C11": 54.9, "C12": 26.4, "C13": 17.7, "C22": 65.9, "C23": 34.1, "C33": 75.4, "C44": 21.7, "C55": 12.4, "C66": 20.1}, "density_g_per_cm3": 2.2, "hydrostatic_bulk_modulus_GPa": 37.8, "bulk_modulus_bounds_GPa": [37.8, 39.2], "shear_modulus_bounds_GPa": [17.6, 18.7], "universal_anisotropy_index": 0.35, "bulk_over_shear_modulus": 2.12, "young_moduli_along_x_y_z_GPa": [44.0, 43.8, 57.4], "linear_compressibilities_along_x_y_z_per_TPa": [12.8, 6.17, 7.46], "longitudinal_sound_speed_km_per_s": 5.33, "transverse_sound_speed_km_per_s": 2.87, "mean_sound_speed_km_per_s": 3.21, "debye_temperature_K": 449, "minimum_lattice_thermal_conductivity_W_per_m_K": 1.4}, "measured": ["Measured: density 2.149 g/cm³ (orthorhombic, from specific gravity).", "Measured: density 2.15 g/cm³ (298 K)."], "structure": {"cell": {"a": 5.47, "b": 7.704, "c": 11.875}, "sites": [["Li", "4a", 0.0821, 0.2048, 0.0006], ["Li", "4a", 0.1783, 0.1359, 0.3724], ["Cr", "4a", 0.1759, 0.1175, 0.6343], ["O", "4a", 0.1189, 0.6608, 0.8524], ["O", "4a", 0.1668, 0.7004, 0.1396], ["O", "4a", 0.196, 0.6666, 0.3872], ["O", "4a", 0.2009, 0.6426, 0.6112], ["O", "4a", 0.2246, 0.0156, 0.5144], ["O", "4a", 0.2408, 0.0043, 0.2381], ["H", "4a", 0.161, 0.7028, 0.3107], ["H", "4a", 0.1765, 0.6745, 0.6897], ["H", "4a", 0.2369, 0.5182, 0.6145], ["H", "4a", 0.2423, 0.5443, 0.3786]], "relaxed_in": "r²SCAN", "starting_structure": "a calculated one from the Materials Project"}, "ground_state": {"method": "r²SCAN", "program": "dft", "energy_above_hull_meV_per_atom": 2, "magnetic_order": "none"}, "run_times": {"this_property": ["r²SCAN relaxation in a fixed cell for the elastic constants, 7 runs (52 atoms, 36 k-points): from 22 s (4 steps) to 57 s (6 steps) on 16 vCPUs (AMD EPYC), summing to 5.3 min."]}}